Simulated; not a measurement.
{"formula": "Ba4Au3Br", "space_group": "Cmmm", "property": "plasma frequency and Fermi velocity", "method": {"name": "r²SCAN", "program": "The DFT code and BoltzTraP2 26.3.1", "known_error": "In our tests on 28 metals, its plasma frequencies missed the measured ones by 13% in the median and were mostly too high, most of all in the magnets Fe and FeSn, at 1.7 and 2.6 times the measured."}, "notes": ["BoltzTraP2 interpolated the bands from 5684 irreducible k-points. The sums over the Fermi surface are at 300 K, without spin–orbit coupling. The plasma frequency is Drude's, unscreened. All electrons are taken to have one mean free path λ, which isn't calculated. Correlations that make electrons heavier are left out."], "structure": {"cell": {"a": 9.61, "b": 13.455, "c": 4.68}, "sites": [["Ba", "4g", 0.2632, 0, 0], ["Ba", "4j", 0, 0.2578, 0.5], ["Au", "2c", 0.5, 0, 0.5], ["Au", "4e", 0.25, 0.25, 0], ["Br", "2d", 0, 0, 0.5]], "relaxed_in": "r²SCAN", "starting_structure": "a calculated one from the Alexandria database"}, "values": {"plasma_frequency_eV": 1.62, "rms_fermi_velocity_1e5_m_per_s": 3.59, "resistivity_times_mean_free_path_1e-16_ohm_m2": 71.4, "lowest_plasma_frequency_eV": 1.53, "highest_plasma_frequency_eV": 1.77, "resistivity_times_mean_free_path_along_best_axis_1e-16_ohm_m2": 64.2, "resistivity_times_mean_free_path_along_worst_axis_1e-16_ohm_m2": 80.1}, "ground_state": {"method": "r²SCAN", "program": "dft", "energy_above_hull_meV_per_atom": 14, "magnetic_order": "none"}, "notes_on_the_results": {"notes": ["The plasma frequency is 1.77 eV along a, 1.57 along c and 1.53 along b, with a root mean square of 1.62. On their own k-mesh, these sums have 0.30 states per eV and atom at the Fermi level.", "The resistivity times λ is 64.2 × 10⁻¹⁶ Ω m² along a, 71.7 along b and 80.1 along c, with a harmonic mean of 71.4."]}, "run_times": {"this_property": ["r²SCAN single point with band energies (8 atoms, 144 k-points, bands at 48 k-points): 31 s on 4 vCPUs (Intel Xeon).", "r²SCAN single point with band energies, 14 runs (8 atoms, 144 k-points): from 12 s (bands at 320 k-points) to 67 s (bands at 1,421 k-points) on 16 vCPUs, summing to 8.1 min.", "BoltzTraP2, band interpolation and Boltzmann transport, 5 runs (8 atoms): from 2 s (5 bands, 48 irreducible k-points) to 27 s (6 bands, 2,100 irreducible k-points) on 4 vCPUs (AMD EPYC), summing to 39 s.", "BoltzTraP2, band interpolation and Boltzmann transport (8 atoms, 6 bands, 5,684 irreducible k-points): 2.1 min on 32 vCPUs (AMD EPYC).", "Together these used 3.4 vCPU-hours."]}}